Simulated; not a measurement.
{"formula": "Rb2VBr4", "space_group": "I4/mmm", "property": "refractive index and optical absorption", "method": {"name": "r²SCAN+U+rVV10 by independent particles, moved to HSE06's gap, without excitons, local fields, phonons or spin–orbit coupling", "program": "dft", "known_error": "We have no test on magnets, and in our tests on 54 other crystals with direct gaps over 1.2 eV, it missed the refractive index measured below the gap by 3% on average."}, "notes": ["In a magnet one shift for all transitions is crude, and those within an ion's own shell, which colour many such crystals, are missing.", "The onsets share the error of HSE06's gap. In our tests on 44 magnetic insulators of 3d metals, HSE06 missed the measured gap, mostly an edge of absorption, by 0.7 eV on average, and was usually too wide.", "The remaining notes are on the crystal's structure and ground state.", "In our tests on five chlorides and bromides, the gap in r²SCAN with a U was up to 1.5 eV too narrow.", "r²SCAN+U+rVV10 can choose the wrong magnetic order, or give one to a crystal that really has none."], "values": {"refractive_index_at_long_wavelengths": 1.74, "electronic_permittivity": 3.02, "refractive_index_at_589_nm": 1.77, "birefringence_at_long_wavelengths": 0.0, "birefringence_at_589_nm": 0.001, "abbe_number": 35, "onset_of_direct_absorption_at_1_per_μm_eV": 5.23, "onset_above_band_gap_eV": 1.45, "onset_of_direct_absorption_at_10_per_μm_eV": 5.45, "direct_absorption_at_589_nm_per_μm": 0, "efficiency_of_an_ideal_solar_cell_0.5_μm_thick_by_direct_absorption_percent": 0.0}, "structure": {"cell": {"a": 5.25, "c": 16.813}, "sites": [["Rb", "4e", 0, 0, 0.359], ["V", "2a", 0, 0, 0], ["Br", "4c", 0, 0.5, 0], ["Br", "4e", 0, 0, 0.1584]], "relaxed_in": "r²SCAN+U+rVV10 (U = 1 eV on V)", "starting_structure": "a calculated one from the Alexandria database"}, "ground_state": {"method": "r²SCAN+U+rVV10", "program": "dft", "energy_above_hull_meV_per_atom": 27, "magnetic_order": "antiferromagnetic"}, "notes_on_the_results": {"notes": ["Every transition is moved up by 1.00 eV, which makes the least direct gap 3.78 eV, as in HSE06. That is also its band gap.", "The transition across r²SCAN+U+rVV10's least direct gap is forbidden or nearly so: its Kane energy 2|p|²/m is under 0.01 eV. No transition at that point up to 3.0 eV higher has a mean Kane energy of 1 eV.", "Direct absorption that is under 1 per μm, but can still matter in a thick piece, begins at the least direct gap of 3.78 eV.", "The polarisations' onsets lie close together: their spread, from where one reaches 1 per μm to where all do, is 0.07 eV.", "Up to 11 eV, the mean ε₂, smoothed by 0.1 eV, has peaks of 1.6 at 5.6 eV, 3.9 at 7.8 eV, 3.7 at 9.3 eV and 3.8 at 10.0 eV."]}, "run_times": {"this_property": ["HSE06 single point with band energies (14 atoms, 3×3×3 k-mesh, bands at 5 k-points, spin-polarised): 72 s on 16 vCPUs (Intel Xeon).", "r²SCAN+U+rVV10 single point with independent-particle optics (14 atoms, 90 k-points, 149 bands, k·p interpolation between the k-points, spin-polarised): 78 s on 16 vCPUs (Intel Xeon).", "r²SCAN+U+rVV10 single point with independent-particle optics (14 atoms, 90 k-points, 1 k-point for the optics, 43 empty bands, spin-polarised): 45 s on 16 vCPUs (Intel Xeon).", "Together these used 52 vCPU-minutes."]}}